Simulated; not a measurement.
{"formula": "Na2CdSn", "space_group": "P6_3/mmc", "property": "Seebeck coefficient against doping and temperature", "of": {"carriers": "electrons"}, "method": {"name": "Boltzmann equation at a constant relaxation time, on HSE06's bands with spin–orbit coupling, as our own script fitted them to its levels and r²SCAN's", "program": "The DFT code and BoltzTraP2 26.3.1", "known_error": "In our tests on five undoped semimetals at 300 K, it had the wrong sign in two, and missed the measured coefficients by 8 to 79 μV/K, while it gave another, Fe₂VAl, a false gap of about 1 eV. In later tests with the DFT code on ScAs and WSi₂, whose bands overlap by over 1 eV, it had the right signs, and missed their small coefficients by up to 7 μV/K. Our only test on a doped crystal whose bands overlap by over 0.1 eV in r²SCAN was Cu₃SbSe₄, which is really a semiconductor, and there it missed measured coefficients by up to 370 μV/K."}, "notes": ["BoltzTraP2 interpolated the bands from 291 k-points that symmetry leaves distinct, and misses further points near the edges by about 6 meV.", "Each mass is that of one parabolic band with as many electrons and the same conductivity or Seebeck coefficient. Those are of the electrons alone, and count the undoped crystal's own among them.", "The values without an axis are for grains of all orientations side by side.", "While one sign of carrier conducts, the coefficient depends on how the relaxation time changes with energy, and not on its length. The second set of values has scattering in proportion to the density of states, which in doped crystals missed measurements by more, nearly always falling short, and sometimes had the wrong sign. Among undoped semimetals it had the measured sign in CoSi, NbP, NbAs, TaAs and ScAs, but on r²SCAN's bands not in Fe₂VAl.", "Doping only moves the Fermi level in the static crystal's bands, which is crude at 10²¹ per cm³. Phonon drag and polarons are left out, and whether the crystal can be so doped or so heated isn't calculated."], "caution": "Some of these results are doubtful; see the notes after them.", "structure": {"cell": {"a": 4.997, "c": 10.067}, "sites": [["Na", "4f", "1/3", "2/3", 0.5828], ["Cd", "2b", 0, 0, 0.25], ["Sn", "2c", "1/3", "2/3", 0.25]], "relaxed_in": "r²SCAN", "starting_structure": "a measured one from the Crystallography Open Database"}, "values": {"net_doping_per_cm3": [1e+18, 1e+19, 1e+20, 1e+21], "seebeck_coefficient_microvolt_per_K": {"300 K": [2, 2, -2, -33], "600 K": [6, 4, -18, -61], "900 K": [4, 1, -29, -82]}, "seebeck_coefficient_with_scattering_by_density_of_states_microvolt_per_K": {"300 K": [-21, -20, -14, 16], "600 K": [-29, -29, -27, 20], "900 K": [-29, -30, -30, 15]}, "seebeck_coefficient_by_axis_microvolt_per_K": {"a": {"300 K": [9, 9, 7, -28], "600 K": [20, 18, -4, -53], "900 K": [24, 22, -8, -74]}, "c": {"300 K": [-66, -64, -48, -43], "600 K": [-110, -108, -89, -77], "900 K": [-144, -143, -129, -99]}}, "conductivity_over_relaxation_time_1e18_per_ohm_m_s": {"300 K": [17, 17, 17, 74], "600 K": [18, 18, 19, 72], "900 K": [21, 20, 21, 71]}, "conductivity_over_relaxation_time_by_axis_1e18_per_ohm_m_s": {"a": {"300 K": [24, 23, 21, 75], "600 K": [24, 24, 23, 74], "900 K": [27, 27, 26, 72]}, "c": {"300 K": [4.8, 5.1, 8.8, 71], "600 K": [5.9, 6.2, 9.6, 70], "900 K": [7.5, 7.8, 11, 68]}}, "undoped_seebeck_coefficient_microvolt_per_K": {"300 K": 2, "600 K": 6, "900 K": 4}, "undoped_seebeck_coefficient_with_scattering_by_density_of_states_microvolt_per_K": {"300 K": -21, "600 K": -29, "900 K": -29}, "undoped_seebeck_coefficient_by_axis_microvolt_per_K": {"a": {"300 K": 9, "600 K": 20, "900 K": 25}, "c": {"300 K": -66, "600 K": -110, "900 K": -145}}, "undoped_conductivity_over_relaxation_time_1e18_per_ohm_m_s": {"300 K": 17, "600 K": 18, "900 K": 21}, "undoped_conductivity_over_relaxation_time_by_axis_1e18_per_ohm_m_s": {"a": {"300 K": 24, "600 K": 24, "900 K": 27}, "c": {"300 K": 4.8, "600 K": 5.8, "900 K": 7.5}}, "undoped_carriers_of_each_sign_per_cm3": {"300 K": 5.9e+19, "600 K": 7.5e+19, "900 K": 9.9e+19}, "fermi_level_above_the_conduction_band_bottom_eV": {"300 K": [0.15, 0.16, 0.23, 0.66], "600 K": [0.16, 0.17, 0.24, 0.64], "900 K": [0.17, 0.18, 0.24, 0.61]}, "conductivity_mass_in_electron_masses": {"300 K": [0.24, 0.24, 0.26, 0.38], "600 K": [0.25, 0.25, 0.27, 0.39], "900 K": [0.27, 0.27, 0.29, 0.4]}, "seebeck_mass_in_electron_masses": {"300 K": [0.34, 0.34, 0.35, 1.1], "600 K": [0.36, 0.36, 0.37, 1.0], "900 K": [0.39, 0.4, 0.42, 0.97]}, "highest_power_factor_over_relaxation_time_1e10_W_per_m_K2_s": {"300 K": 8.0, "600 K": 27, "900 K": 48}, "doping_at_that_power_factor_per_cm3": {"300 K": 1e+21, "600 K": 1e+21, "900 K": 1e+21}, "seebeck_coefficient_at_that_power_factor_microvolt_per_K": {"300 K": -33, "600 K": -61, "900 K": -82}, "overlap_of_these_bands_eV": 0.29}, "ground_state": {"method": "r²SCAN", "program": "dft", "energy_above_hull_meV_per_atom": 0, "magnetic_order": "none"}, "notes_on_the_results": {"notes": ["The bands are r²SCAN's, corrected by a fit to HSE06's own levels at 62 k-points. Near the edges the fit misses a point that is left out of it by about 13 meV, on average.", "The bands have an overlap of 0.29 eV, against an overlap of 0.32 eV in r²SCAN with spin–orbit coupling. A narrow gap or an overlap can change much with the method, and these results with it.", "Within 0.3 eV of their bottom, the conduction bands have minima at K (2 valleys). Near the conduction band's bottom the fit misses one of HSE06's own levels by 36 meV, so a valley there may be only the fit's, and the electrons' masses and coefficients may be well off. Valleys with a barrier of under 15 meV between them count as one.", "If the real crystal has a gap, even HSE06 may leave it too narrow or closed, since the structure was relaxed without one, which can move the bonds that set it.", "The undoped crystal's own electrons and holes change the coefficient by 10 μV/K or more up to 10²⁰ per cm³ at 300 K, up to 10²⁰ at 600 K and up to 10²⁰ at 900 K, and the second set's often at heavier doping and lower temperature too. Those values, of which some even have their sign reversed, hang on the overlap, and on giving electrons and holes the same relaxation time.", "The undoped values hang on the overlap, and the coefficient above all on the assumption that electrons and holes have the same relaxation time. At 300, 600 and 900 K the two sets disagree even in its sign, so the bands alone don't settle it.", "The highest power factor is sought among the dopings of 10¹⁷ to 10²¹ per cm³ that give the coefficient the carriers' own sign, and leave the Fermi level within 0.5 eV of the overlap. At 300, 600 and 900 K it is still rising at one of those limits. At 300, 600 and 900 K its coefficient is under 100 μV/K in size, so the carriers' own conduction of heat would leave a poor thermoelectric.", "The remaining notes are on the crystal's structure and ground state.", "Only estimates put some other structures of this formula higher, so one may still be lower. They rest partly on a stored DFT result in the DFT code's r²SCAN+rVV10, shifted by a fit to the scale of the DFT code's r²SCAN, and partly on a structure that a learned potential relaxed, and DFT didn't.", "The ground state's bands, in r²SCAN, touch or overlap only slightly, and that functional can close a real gap."]}, "run_times": {"this_property": ["r²SCAN+SOC single point with band energies, 8 runs (8 atoms, 324 k-points): from 12 s (bands at 8 k-points) to 25 s (bands at 103 k-points) on 16 vCPUs (AMD EPYC), summing to 2.2 min.", "Gaussian-process model of a hybrid's correction to the bands, 5 runs: 1 s each on 4 vCPUs (Intel Xeon), summing to 5 s.", "HSE06+SOC single point with band energies, 4 runs (8 atoms, 32 k-points, light settings): from 1.7 min to 1.9 min (both of those: bands at 12 k-points) on 16 vCPUs (AMD EPYC), summing to 7.2 min.", "BoltzTraP2, band interpolation and Boltzmann transport (8 atoms, 9 bands, 291 irreducible k-points): 13 s on 4 vCPUs (Intel Xeon).", "BoltzTraP2, band interpolation and search for valleys (8 atoms, 9 bands, 291 irreducible k-points): 10 s on 4 vCPUs (Intel Xeon).", "Together these used 2.6 vCPU-hours."]}}